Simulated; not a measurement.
{"formula": "Pr3SbO7", "space_group": "Cmcm", "property": "large polarons", "method": {"name": "r²SCAN, by Fröhlich's model and Feynman's solution of it, from the band masses, the Born charges and the vibrations at Γ", "program": "our DFT code", "known_error": "In our tests on six simple semiconductors and halides, the electrons' coupling lay within 20% of the value that follows from measurements in five (listed by Devreese, arXiv:cond-mat/0004497) and was half of it in CuCl (whose measured phonon we took from memory), and holes, edges of d or f bands and compounds of Pb, Bi or Po weren't tested; none of those tests used our PAW files with 4f in the core."}, "notes": ["The values leave out spin–orbit coupling.", "The remaining notes are on the crystal's structure and ground state.", "Pr is calculated as trivalent, with its 4f electrons held in the core, so their moment and levels are left out. Its PAW file is pslibrary's, regenerated with an added f projector that was set by agreement with VASP.", "Pr's filled 4f level can really lie above the anions' bands, and narrow the gap greatly.", "The gap in r²SCAN is usually too narrow, unless a real 4f level lies inside it.", "The ground state's values with spin–orbit coupling are our DFT code's without it, plus the changes that VASP finds in r²SCAN, since our DFT code can't add it with our PAW files that hold 4f electrons in the core."], "caution": "Some of these results are doubtful; see the notes after them.", "values": {"electron_frohlich_coupling": null, "electron_polaron_binding_meV": null, "electron_polaron_mass_m_e": null, "hole_frohlich_coupling": null, "hole_polaron_binding_meV": null, "hole_polaron_mass_m_e": null, "mean_longitudinal_polar_phonon_meV": null}, "structure": {"cell": {"a": 11.05, "b": 7.595, "c": 7.716}, "sites": [["Pr", "4a", 0, 0, 0], ["Pr", "8g", 0.226, 0.2959, 0.25], ["Sb", "4b", 0, 0.5, 0], ["O", "4c", 0, 0.4221, 0.25], ["O", "8g", 0.1314, 0.0219, 0.25], ["O", "16h", 0.125, 0.3158, 0.5346]], "relaxed_in": "r²SCAN", "starting_structure": "a calculated one from the Materials Project"}, "ground_state": {"method": "r²SCAN", "program": "our DFT code", "energy_above_hull_meV_per_atom": 0, "magnetic_order_without_4f_moments": "none"}, "notes_on_the_results": {"notes": ["A vibration at Γ is imaginary, at 25i cm⁻¹, so the crystal would distort. That vibration's kinetic energy is 78% Pr and 15% O. The model can't be solved with that vibration. ε∞, which doesn't depend on the vibrations, is 4.17."]}, "run_times": {"this_property": ["Our DFT code, r²SCAN DFPT Γ-point phonons, permittivity and Born charges with their ground state (22 atoms, 36 k-points, 192-point k-mesh for the field's response in a reduced basis): 12 min on 16 vCPUs (Intel Xeon).", "Our DFT code, r²SCAN single point with band energies, 2 runs (22 atoms, 36 k-points, bands at 56 k-points): 5 to 15 s each on 16 vCPUs.", "Our DFT code, r²SCAN single point with band energies (22 atoms, 36 k-points, bands at 10 k-points): 15 s on 4 vCPUs (Intel Xeon).", "Together these used 3.2 vCPU-hours."]}}